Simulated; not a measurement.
{"formula": "MgSO4", "space_group": "Pnma", "property": "point defect", "of": {"defect": "interstitial Li"}, "method": {"name": "HSE06 supercell at one k-point, with the atoms held where r²SCAN left them after a search in PBEsol, and corrected for its size", "program": "VASP 6.6.1, with our DFT code for the band gap and the permittivities, and pydefect 0.10.1 for the correction"}, "notes": ["Charges from +1 to −1 were calculated, in a supercell of 96 atoms whose images lie 10.9 Å apart. There, at one mean-value k-point, away from Γ, VASP relaxed eight defect structures with PBEsol, and then, with r²SCAN, the best at each charge that the defect held. A relaxation stops, often at its first step in the second functional, once it is predicted to gain under 4 meV more in the first or 8 meV in the second, and that gain is counted. One that runs out of steps may have up to 50 meV left. The size correction (after Kumagai and Oba) uses a static permittivity of 6.6 to 9.5 by axis.", "Only its likeliest places were calculated, so a lower one may have been missed. Only the nearest neighbours are listed, so longer bonds may be left out.", "The remaining notes are on the crystal's structure and ground state.", "The gap in r²SCAN is typically 20 to 30% too narrow, by our tests."], "caution": "Some of these results are doubtful; see the notes after them.", "values": {"host_band_gap_eV": 7.84, "stable_charges": [1], "further_charges_may_be_stable": true, "transition_levels": []}, "structure": {"cell": {"a": 8.611, "b": 6.66, "c": 4.756}, "sites": [["Mg", "4a", 0, 0, 0], ["S", "4c", 0.1788, 0.25, 0.476], ["O", "4c", 0.1244, 0.25, 0.7728], ["O", "4c", 0.3529, 0.25, 0.4613], ["O", "8d", 0.1249, 0.0674, 0.3367]], "relaxed_in": "r²SCAN", "starting_structure": "a measured one from the Crystallography Open Database"}, "ground_state": {"method": "r²SCAN", "program": "our DFT code", "energy_above_hull_meV_per_atom": 5, "magnetic_order": "none"}, "notes_on_the_results": {"notes": ["VASP then ran HSE06 on three of the defect's structures and on the perfect cell, with the atoms held. Those are the states that were stable in r²SCAN or might become so, and the hybrid hasn't tested any other charge. The valence-band top is the perfect cell's highest level, moved by r²SCAN's step from its k-point to the true top, and the gap of 7.8 eV is HSE06's by our DFT code.", "The study in r²SCAN has these doubts. A charge more negative than 0 would be unusual for this defect, and isn't counted. Whether a charge more negative than +1 is stable isn't known, since that turns on an energy that this method can't give. The hybrid ran only on its structures, so a level beside a charge of −1 isn't settled here either.", "As the Fermi level rises through the gap, the defect's charge seems to go from +1 to −1. (+1/−1) isn't settled, and came out 5.56 eV above the valence-band top and 2.29 eV below the conduction-band bottom. It takes more than one electron at once (negative U), and there the charge 0 lies 0.63 eV higher.", "Counting from the valence-band top, the study from r²SCAN's energies, in the same gap, has (+1/−1) at 5.43 eV. Not all of that study's levels are settled.", "At a charge of +1, it has 5 O at 2.05 to 2.33 Å. At a charge of −1, it has 3 O at 1.71 to 2.05 Å, and one O atom has moved 0.9 Å off its site.", "At a charge of −1 the defect has more electrons than its kind usually holds. The extra electrons may be trapped on the host's atoms beside it, and no run shows whether they would be lower if trapped far away.", "HSE06 often makes so wide a gap too narrow, by a few tenths of an eV or, in the widest, by over 2 eV, so levels may lie further from one edge or both than is given, and one just inside the true gap may be missed.", "The remaining notes are on the crystal's structure and ground state.", "The crystal lies 5 meV per atom above another structure of this formula, a measured one (COD 2300128) in space group Cmcm."], "on_the_method": {"known_error": "This sort of defect wasn't checked systematically, but donors' levels deeper than 0.1 eV were 0.3 eV from measured ones on average, and anion vacancies' 0.5 eV."}}, "run_times": {"this_property": ["Our DFT code, r²SCAN single point (24 atoms, 36 k-points): 7 s on 4 vCPUs (Intel Xeon).", "Our DFT code, HSE06 single point with band energies (24 atoms, 24 k-points, bands at 2 k-points): 49 s on 16 vCPUs (Intel Xeon).", "Our DFT code, r²SCAN single point with band energies (24 atoms, 90 k-points, bands at 4 k-points): 18 s on 4 vCPUs (Intel Xeon).", "Our DFT code, r²SCAN DFPT Γ-point phonons, permittivity and Born charges with their ground state (24 atoms, 36 k-points, further k-points of its own for the field's response): 1.9 min on 4 vCPUs (Intel Xeon 6975P-C).", "pydefect, finite-size charge corrections, 10 runs: 2 to 3 s each on 4 vCPUs (AMD EPYC), summing to 24 s.", "Its runs, timed or not, include those on the perfect crystal, and the semilocal search for the defect's structures."]}}